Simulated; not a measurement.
{"series": "adsorption of a growth species, as the face changes (reaction: AlCH₃(g) → AlCH₃*; crystal: GaN; cover: none)", "what_changes": "the face", "about": "These values are gathered from the members' own records, and the series may have further members that aren't given here. A pair of members is compared in the methods that have both. The methods disagree on it if two put it in opposite orders, each by more than any stated margin, and it's otherwise too close to tell if one is within that margin. Signs are counted likewise. A percentage is null where the mean size is within the margin. Agreement between methods doesn't show that they're right.", "quantities": [{"quantity": "the adsorption energy, in eV", "methods_and_checks": ["Plane-wave PAW DFT on slabs in the DFT code, with no zero-point terms. A learned potential proposed the structures, r²SCAN+rVV10 converged them, and any other method is a single point on those. This sort of step hasn't been checked against measurements. Where 17 of our saddles' energies from the gas were set against experiments, mostly for small molecules on silicon and metals, r²SCAN+rVV10 was off by 0.38 eV on average (70% of their mean size), and too low in 16. On the same structures the error was 0.30 eV (55%) in rev-vdW-DF2, 0.28 eV (51%) in RPBE. RPBE has no dispersion term, so can put a state that dispersion binds, as it does a large adsorbed molecule, far too high. The methods' agreement is therefore also counted without it."], "members": [{"member": "(000-1)-2×2 with metal adatoms", "note": "Its own record lists a doubt. It opens a bond of the surface's as it binds.", "r²SCAN+rVV10": -5.32, "HSE06-D3(BJ)": -5.5, "rev-vdW-DF2": -5.01, "RPBE": -4.52}, {"member": "(0001)-2×2 with metal adatoms", "r²SCAN+rVV10": -3.15, "HSE06-D3(BJ)": -3.17, "rev-vdW-DF2": -2.73, "RPBE": -2.34}, {"member": "(10-10)", "r²SCAN+rVV10": -3.38, "HSE06-D3(BJ)": -3.37, "rev-vdW-DF2": -3.06, "RPBE": -2.64, "ωB97M-V": -3.12}], "agreement": {"margin": 0.03, "all methods but RPBE": {"on_each_member's_sign": {"agree": 3, "disagree": 0}, "on_each_pair's_order": {"agree": 3, "disagree": 0}}, "all methods": {"on_each_member's_sign": {"agree": 3, "disagree": 0}, "on_each_pair's_order": {"agree": 3, "disagree": 0}}, "HSE06-D3(BJ) against r²SCAN+rVV10": {"on_each_member's_sign": {"agree": 3, "disagree": 0}, "on_each_pair's_order": {"agree": 3, "disagree": 0}, "mean_difference": -0.0633, "mean_absolute_difference_as_percent_of_the_mean_size": 1.8, "mean_absolute_difference_in_changes_between_members_as_percent_of_their_mean_size": 8.8}, "rev-vdW-DF2 against r²SCAN+rVV10": {"on_each_member's_sign": {"agree": 3, "disagree": 0}, "on_each_pair's_order": {"agree": 3, "disagree": 0}, "mean_difference": 0.35, "mean_absolute_difference_as_percent_of_the_mean_size": 8.9, "mean_absolute_difference_in_changes_between_members_as_percent_of_their_mean_size": 5.1}, "RPBE against r²SCAN+rVV10": {"on_each_member's_sign": {"agree": 3, "disagree": 0}, "on_each_pair's_order": {"agree": 3, "disagree": 0}, "mean_difference": 0.783, "mean_absolute_difference_as_percent_of_the_mean_size": 19.8, "mean_absolute_difference_in_changes_between_members_as_percent_of_their_mean_size": 3.2}}}]}